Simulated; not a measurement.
{"formula": "HfAu3Al", "space_group": "Pm-3m", "property": "electric field gradients and quadrupole couplings", "method": {"name": "r²SCAN", "program": "dft", "known_error": "These runs use's own PAW data, which differ from the ground state's."}, "notes": ["The gradients are for atoms at rest. Vzz is the tensor's principal value of largest size. A coupling is the size of eQVzz/h, for the isotope's tabulated quadrupole moment Q (Stone, IAEA, INDC(NDS)-0833, 2021). A site's number counts its element's sites in the structure's order.", "Spin–orbit coupling is left out, which can move the gradients at and beside Hf and Au. In our tests it moved some heavy elements' by next to nothing, and Bi's in Bi₂Se₃ by over half."], "caution": "Some of these results are doubtful; see the notes after them.", "values": {"sites": {"Hf": {"Vzz_1e21_V_per_m2": 12.2, "asymmetry": 0.0, "isotope": "177Hf", "quadrupole_coupling_size_MHz": 996, "highest_NQR_line_MHz": 213}, "Au1": {"Vzz_1e21_V_per_m2": 0.0}, "Au2": {"Vzz_1e21_V_per_m2": 11.6, "asymmetry": 0.0, "Vzz_axis": "along ⟨111⟩", "isotope": "197Au", "quadrupole_coupling_size_MHz": 153, "highest_NQR_line_MHz": 76.6}, "Al": {"Vzz_1e21_V_per_m2": 0.31, "asymmetry": 0.0, "isotope": "27Al", "quadrupole_coupling_size_MHz": 1.09, "highest_NQR_line_MHz": 0.327}}}, "structure": {"cell": {"a": 6.451}, "sites": [["Hf", "3c", 0, 0.5, 0.5], ["Au", "1b", 0.5, 0.5, 0.5], ["Au", "8g", 0.2269, 0.2269, 0.2269], ["Al", "3d", 0.5, 0, 0]], "relaxed_in": "r²SCAN", "starting_structure": "a calculated one from the Alexandria database"}, "ground_state": {"method": "r²SCAN", "program": "dft", "energy_above_hull_meV_per_atom": 61, "magnetic_order": "none"}, "notes_on_the_results": {"notes": ["By Löwdin's projections in the DFT code, Au2's d orbitals hold 9.59 electrons, and dxy + dx²−y² − (dxz + dyz)/2 − dz² is −0.10, with z along the axis of Vzz. These counts move charge from anions to cations, so they compare only between sites with like neighbours, and to about 0.03 electron. A positive imbalance makes Vzz more positive, but uneven p orbitals, which aren't counted, often outweigh it.", "The gradient at Au2 is less sure than the known error says. Those of linear gold(I) were 11 to 38% too small, and those of square-planar gold(III) up to 1.9 mm/s off, most of all where the measured one is near zero.", "At Hf and Al, a coarser mesh of k-points may change the gradient by up to a quarter, or by 0.04 × 10²¹ V/m² where it is small."]}, "run_times": {"this_property": ["r²SCAN single point with electric field gradients (15 atoms, 686 k-points): 48 s on 4 vCPUs (Intel Xeon).", "r²SCAN single point with electric field gradients on a coarser k-mesh as a check (15 atoms, 500 k-points): 26 s on 4 vCPUs (Intel Xeon).", "r²SCAN single point (15 atoms, 500 k-points): 42 s on 4 vCPUs (Intel Xeon).", "Together these used 7.7 vCPU-minutes."]}}